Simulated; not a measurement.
{"material": "GaN with Mg on 16.7% of the cation sites and Ta on 8.33% of the cation sites, stress-free", "series": ["GaN with 8 Mg on cation sites and 4 X on cation sites, in a cell of 48 formula units, stress-free: the element X changes", "GaN with 2n Mg on cation sites and n Ta on cation sites, in a cell of 48 formula units, stress-free: the number n changes", "GaN with 8 X on cation sites and 4 Ta on cation sites, in a cell of 48 formula units, stress-free: the element X changes"], "method": "Plane-wave PAW DFT in our DFT code, with static nuclei, in a neutral periodic cell of 48 formula units, Ga36Mg8Ta4N48. Structures were searched with the learned potential PET-MAD, which also proposed the steps, and relaxed on r²SCAN+rVV10's forces at the k-point (¼, ¼, ¼). Values in r²SCAN, PBEsol and LDA are each relaxed again in that functional, on its own lattice, and HSE06's are single points on the r²SCAN+rVV10 structures. Energies, gaps and charges are taken on four k-points that include Γ, after a search for lower electronic states, which also tries spin in the main method, and in the others if the gap is narrow. A gap is between the last filled and the first empty level there, a defect's included. The smooth cutoff is centred at 570 eV, or 510 eV in HSE06. The cell's size and c/a are free, and it keeps its hexagonal or cubic shape. The cations are in one fixed quasi-random arrangement. Coordinations are Hoppe's effective ones, with their weighted bond lengths. The layered structure is the wurtzite's own cell, relaxed with each column's mean buckling held at zero, so it needn't be a minimum. Rock salt and zinc blende have a quasi-random arrangement of their own. Two cells' levels are lined up by the mean electrostatic potential at their N atoms. There is no vibrational, surface or interface energy.", "known_errors": ["The checks against measurements give mean differences, for r²SCAN+rVV10 unless another method is named. Our marks were set beforehand. A value's is in brackets, and changes between compositions or stresses have to be within 50% of their size, with 80% going the right way.", "The lattice constant a, against AlScN and GaScN films: 0.8% off on 13 values (mark 1%); the changes are 31% off; 9 of 9 go the right way. This met our marks.", "The ratio c/a, against AlScN, AlBN, GaScN and ZnMgO films: 0.9% off on 20 values (mark 1.5%); the changes are 33% off; 12 of 12 go the right way. This met our marks.", "The HSE06 gap, against AlScN, AlBN, AlYN and ZnMgO films: 12% off on 13 values (mark 10%); the changes are 39% off; 7 of 8 go the right way. This missed our marks.", "The dopant's share past which rock salt is lower than wurtzite, against where it first appears in films: 33% off on 4 values (mark 25%). This missed our marks. It's 49% against 35 to 40% in AlScN, 37% against 58% in ZnMgO, and 19% against 30% in AlCrN.", "Other dopants weren't checked, nor the effects of vacancies or strain.", "VASP's r²SCAN+rVV10 differs by 1% on 7 energies (of 339 meV per formula unit on average).", "In undoped crystals, on 33 energies (of 350 meV per formula unit on average), the differences from the RPA are 3% for r²SCAN+rVV10, 5% for r²SCAN, 9% for PBEsol, 6% for LDA and 4% for HSE06.", "A doped cell's stress-free phases are searched twice, the second time harder. So a lower form may remain.", "Another quasi-random arrangement of the dopants changed 36 energies between phases by 5% on average, and 27 meV per formula unit at most."], "energy_over_the_wurtzite_phase_meV_per_formula_unit": {"layered hexagonal (held flat)": {"r²SCAN+rVV10": 318.7, "r²SCAN": 329.5, "PBEsol": 300.4, "LDA": 306.8, "HSE06": 326.0, "methods_agree_on_the_sign": "yes"}, "rock salt": {"r²SCAN+rVV10": 540.6, "r²SCAN": 594.8, "PBEsol": 510.6, "LDA": 514.1, "HSE06": 596.6, "methods_agree_on_the_sign": "yes"}, "zinc blende": {"r²SCAN+rVV10": 80.7, "r²SCAN": 80.7, "PBEsol": 74.6, "LDA": 76.0, "HSE06": 87.0, "methods_agree_on_the_sign": "yes"}}, "lowest_of_these": {"r²SCAN+rVV10": "wurtzite", "r²SCAN": "wurtzite", "PBEsol": "wurtzite", "LDA": "wurtzite", "HSE06": "wurtzite"}, "changes": {"from": "GaN, stress-free", "the layered hexagonal (held flat) phase's energy over the wurtzite phase's, in meV per formula unit": {"r²SCAN+rVV10": -171.5, "r²SCAN": -165.9, "PBEsol": -167.7, "LDA": -180.2, "HSE06": -163.7, "methods_agree_on_the_sign": "yes"}, "the rock salt phase's energy over the wurtzite phase's, in meV per formula unit": {"r²SCAN+rVV10": -350.7, "r²SCAN": -352.3, "PBEsol": -349.9, "LDA": -366.5, "HSE06": -358.5, "methods_agree_on_the_sign": "yes"}, "the zinc blende phase's energy over the wurtzite phase's, in meV per formula unit": {"r²SCAN+rVV10": 67.0, "r²SCAN": 66.7, "PBEsol": 63.0, "LDA": 65.2, "HSE06": 68.1, "methods_agree_on_the_sign": "yes"}, "the wurtzite phase's gap, in eV": {"r²SCAN+rVV10": -0.18, "r²SCAN": -0.17, "PBEsol": -0.18, "LDA": -0.3, "HSE06": -0.23, "methods_agree_on_the_sign": "yes"}, "the wurtzite phase's last filled and first empty levels, in eV": {"HSE06": [0.08, -0.15]}}, "phases": {"wurtzite": {"search": "PET-MAD relaxed 51 starts, of which 51 kept this phase, and r²SCAN+rVV10 refined 2.", "r²SCAN+rVV10": {"a_A": 3.232, "c_A": 5.204, "c_over_a": 1.61, "mean_u": 0.379, "least_and_most_buckling_of_a_column_A": [0.51, 0.71], "volume_per_cation_site_A3": 23.53, "by_element": {"Ga": {"coordination": 3.9, "bond_A": 1.948, "bader_charge_e": 1.65}, "Mg": {"coordination": 4.0, "bond_A": 2.049, "bader_charge_e": 1.7}, "Ta": {"coordination": 4.0, "bond_A": 1.945, "bader_charge_e": 2.5}, "N": {"coordination": 3.9, "bond_A": 1.964, "bader_charge_e": -1.73}}}, "r²SCAN": {"a_A": 3.239, "c_A": 5.216}, "PBEsol": {"a_A": 3.237, "c_A": 5.215}, "LDA": {"a_A": 3.207, "c_A": 5.167}, "gap_eV": {"r²SCAN+rVV10": 2.19, "r²SCAN": 2.19, "PBEsol": 1.71, "LDA": 1.83, "HSE06": 3.03}}, "layered hexagonal (held flat)": {"r²SCAN+rVV10": {"a_A": 3.385, "c_A": 4.54, "c_over_a": 1.341, "mean_u": 0.5, "least_and_most_buckling_of_a_column_A": [0.0, 0.0], "volume_per_cation_site_A3": 22.53, "by_element": {"Ga": {"coordination": 3.9, "bond_A": 1.977, "bader_charge_e": 1.7}, "Mg": {"coordination": 4.5, "bond_A": 2.093, "bader_charge_e": 1.71}, "Ta": {"coordination": 4.2, "bond_A": 1.995, "bader_charge_e": 2.55}, "N": {"coordination": 4.0, "bond_A": 1.996, "bader_charge_e": -1.77}}}, "r²SCAN": {"a_A": 3.388, "c_A": 4.567}, "PBEsol": {"a_A": 3.392, "c_A": 4.552}, "LDA": {"a_A": 3.362, "c_A": 4.508}, "gap_eV": {"r²SCAN+rVV10": 1.59, "r²SCAN": 1.59, "PBEsol": 1.29, "LDA": 1.24, "HSE06": 2.33}, "last_filled_and_first_empty_levels'_shifts_from_the_wurtzite_phase_eV": {"HSE06": [0.41, -0.3]}}, "rock salt": {"search": "PET-MAD relaxed 51 starts, of which 51 kept this phase, and r²SCAN+rVV10 refined 2.", "r²SCAN+rVV10": {"a_A": 4.258, "volume_per_cation_site_A3": 19.3, "by_element": {"Ga": {"coordination": 5.8, "bond_A": 2.107, "bader_charge_e": 1.74}, "Ta": {"coordination": 5.7, "bond_A": 2.081, "bader_charge_e": 2.65}, "Mg": {"coordination": 5.9, "bond_A": 2.191, "bader_charge_e": 1.72}, "N": {"coordination": 5.8, "bond_A": 2.118, "bader_charge_e": -1.81}}}, "r²SCAN": {"a_A": 4.267}, "PBEsol": {"a_A": 4.268}, "LDA": {"a_A": 4.229}, "gap_eV": {"r²SCAN+rVV10": 2.17, "r²SCAN": 2.16, "PBEsol": 1.6, "LDA": 1.65, "HSE06": 2.92}, "last_filled_and_first_empty_levels'_shifts_from_the_wurtzite_phase_eV": {"HSE06": [-0.02, -0.14]}}, "zinc blende": {"search": "PET-MAD relaxed 51 starts, of which 51 kept this phase, and r²SCAN+rVV10 refined 2.", "r²SCAN+rVV10": {"a_A": 4.555, "volume_per_cation_site_A3": 23.63, "by_element": {"Ga": {"coordination": 3.9, "bond_A": 1.948, "bader_charge_e": 1.64}, "Ta": {"coordination": 4.0, "bond_A": 1.943, "bader_charge_e": 2.48}, "Mg": {"coordination": 3.9, "bond_A": 2.046, "bader_charge_e": 1.69}, "N": {"coordination": 3.9, "bond_A": 1.963, "bader_charge_e": -1.71}}}, "r²SCAN": {"a_A": 4.565}, "PBEsol": {"a_A": 4.563}, "LDA": {"a_A": 4.521}, "gap_eV": {"r²SCAN+rVV10": 1.32, "r²SCAN": 1.36, "PBEsol": 1.03, "LDA": 0.94, "HSE06": 2.06}, "last_filled_and_first_empty_levels'_shifts_from_the_wurtzite_phase_eV": {"HSE06": [0.46, -0.51]}}}, "r²SCAN+rVV10_structure_of_the_wurtzite_phase": {"cell_A": [[9.695, 0.0, 0.0], [0.0, 11.195, 0.0], [0.0, 0.0, 10.407]], "fractional_positions": {"Ga": "0.0001 0.9999 0.9974; 0.1621 0.2498 0.9998; 0.9970 0.1653 0.2476; 0.1570 0.4114 0.2519; 0.9991 0.0011 0.5001; 0.1617 0.2518 0.4929; 0.9930 0.1665 0.7523; 0.1590 0.4183 0.7545; 0.9975 0.4999 0.0008; 0.0022 0.6609 0.2533; 0.1654 0.9239 0.2548; 0.9963 0.4951 0.5011; 0.1580 0.7547 0.4984; 0.9933 0.6627 0.7523; 0.1601 0.9218 0.7584; 0.3335 0.1690 0.2557; 0.5025 0.4078 0.2566; 0.5030 0.2488 0.4945; 0.3353 0.4926 0.9988; 0.5060 0.7539 0.9878; 0.5016 0.9313 0.2562; 0.5051 0.7551 0.4989; 0.5058 0.9200 0.7544; 0.8294 0.2462 0.9997; 0.6686 0.1648 0.2503; 0.6698 0.9999 0.5005; 0.8335 0.2502 0.4987; 0.6730 0.1650 0.7535; 0.8331 0.4154 0.7520; 0.6656 0.4978 0.9939; 0.8398 0.7520 0.9914; 0.8346 0.9241 0.2521; 0.6721 0.4917 0.5054; 0.8392 0.7536 0.5019; 0.6762 0.6637 0.7515; 0.8351 0.9180 0.7532", "Mg": "0.1589 0.7538 0.9971; 0.3323 0.0002 0.0001; 0.5044 0.2512 0.0004; 0.3325 0.9992 0.4937; 0.5047 0.4161 0.7528; 0.3312 0.4935 0.4977; 0.6689 0.0005 0.9981; 0.8365 0.4109 0.2482", "Ta": "0.3310 0.1670 0.7431; 0.3315 0.6673 0.2496; 0.3329 0.6674 0.7505; 0.6706 0.6684 0.2464", "N": "0.0007 0.9986 0.1881; 0.1661 0.2483 0.1876; 0.9982 0.1649 0.4372; 0.1562 0.4145 0.4361; 0.9988 0.0024 0.6874; 0.1612 0.2533 0.6869; 0.9991 0.1684 0.9382; 0.1650 0.4169 0.9414; 0.0063 0.5039 0.1860; 0.1681 0.7497 0.1987; 0.9985 0.6638 0.4410; 0.1564 0.9136 0.4396; 0.9990 0.4994 0.6900; 0.1641 0.7505 0.6900; 0.9936 0.6599 0.9355; 0.1594 0.9212 0.9376; 0.3327 0.0018 0.2008; 0.5004 0.2475 0.1983; 0.3309 0.1758 0.4436; 0.5094 0.4154 0.4414; 0.3330 0.9974 0.6958; 0.5012 0.2414 0.6859; 0.3254 0.1747 0.9246; 0.5002 0.4245 0.9468; 0.3317 0.4999 0.1956; 0.4996 0.7513 0.1870; 0.3336 0.6750 0.4354; 0.5098 0.9128 0.4403; 0.3225 0.5070 0.6962; 0.5037 0.7464 0.6866; 0.3378 0.6624 0.9369; 0.4998 0.9103 0.9345; 0.6680 0.9980 0.1962; 0.8329 0.2406 0.1859; 0.6691 0.1644 0.4410; 0.8336 0.4151 0.4441; 0.6695 0.9982 0.6880; 0.8341 0.2509 0.6872; 0.6728 0.1692 0.9326; 0.8332 0.4157 0.9416; 0.6597 0.5079 0.1895; 0.8383 0.7496 0.1890; 0.6696 0.6652 0.4341; 0.8349 0.9155 0.4397; 0.6755 0.5046 0.6894; 0.8346 0.7518 0.6874; 0.6707 0.6671 0.9416; 0.8409 0.9126 0.9370"}}, "run_times": ["one phase's search with PET-MAD, and its r²SCAN+rVV10 relaxations in our DFT code, 6 runs (96 atoms): 108 to 310 s each on 8 vCPUs (AMD EPYC 9755, Intel Xeon).", "one route's r²SCAN+rVV10 relaxations and elastic bands in our DFT code, with starts and steps from PET-MAD (96 atoms): 702 s on 8 vCPUs (AMD EPYC 9755).", "r²SCAN+rVV10 single points in our DFT code, with a search for lower electronic states and Bader charges (96 atoms): 955 s on 8 vCPUs (AMD EPYC 9755).", "the phases, bands and saddle relaxed again in r²SCAN, in our DFT code, with steps from PET-MAD (96 atoms): 513 s on 8 vCPUs (AMD EPYC 9755).", "r²SCAN single points in our DFT code, with a search for lower electronic states (96 atoms): 448 s on 8 vCPUs (AMD EPYC 9755).", "the phases, bands and saddle relaxed again in PBEsol, in our DFT code, with steps from PET-MAD (96 atoms): 510 s on 8 vCPUs (AMD EPYC 9755).", "PBEsol single points in our DFT code, with a search for lower electronic states (96 atoms): 110 s on 8 vCPUs (AMD EPYC 9755).", "the phases, bands and saddle relaxed again in LDA, in our DFT code, with steps from PET-MAD (96 atoms): 408 s on 8 vCPUs (AMD EPYC 9755).", "LDA single points in our DFT code, with a search for lower electronic states (96 atoms): 114 s on 8 vCPUs (AMD EPYC 9755).", "HSE06 single points in our DFT code, with a search for lower electronic states (96 atoms): 67 s on one H100."]}